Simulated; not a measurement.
{"formula": "Rb2PoCl4", "space_group": "I4/mmm", "property": "relaxed structure and formation energy", "method": {"name": "r²SCAN+rVV10", "program": "our DFT code", "known_error": "On compounds with a large volume per atom in our tests, it missed measured formation enthalpies by 0.06 eV per atom and volumes by 1.7% on average."}, "notes": ["A learned potential took the relaxation's first steps, and DFT finished it. No distortion of lower symmetry was looked for, except any that an order of spins or orbitals brings, so the crystal may be unstable against one.", "The values with spin–orbit coupling rest on a further run, with no atom moved. All the others leave it out. In our tests on six compounds, our DFT code and VASP differed by 0.01 eV per atom on average in the coupling's effect on the formation energy.", "The hull is built from a list of measured and predicted phases of these elements, in the same method. Most of those were relaxed by a learned potential and then loosely by DFT, which in a few left the potential's cell as it was.", "Without spin–orbit coupling, which lowers free atoms of Tl, Pb, Bi and Po, the cohesive energy is too high.", "The density takes Po's mass number as 209.", "The formation energy is relative to bcc Rb, simple cubic Po and Cl₂ molecules.", "Rough estimates, from structures that learned potentials relaxed, put some other structures of this formula higher, and DFT didn't calculate them.", "Nearly all the compounds of Po from which the hull is built are copies of like elements' compounds, so a missing competing phase is likelier than usual.", "Polonium has no stable isotope, so this crystal is radioactive."], "caution": "Some of these results are doubtful; see the notes after them.", "structure": {"cell": {"a": 7.474, "c": 8.367}, "sites": [["Rb", "4d", 0, 0.5, 0.25], ["Po", "2a", 0, 0, 0], ["Cl", "8h", 0.253, 0.253, 0]], "relaxed_in": "r²SCAN+rVV10", "before_relaxation": {"source": "a guess, made by putting other elements into another crystal's structure, with its cell estimated from like compounds, by learned potentials and a fit to DFT's volumes", "space_group": "I4/mmm", "cell": {"a": 7.512, "c": 8.715}, "sites": [["Rb", "4d", 0, 0.5, 0.25], ["Po", "2a", 0, 0, 0], ["Cl", "8h", 0.2518, 0.2518, 0]]}}, "values": {"formation_energy_eV_per_atom": -1.659, "energy_above_hull_meV_per_atom": 49, "cohesive_energy_eV_per_atom": 2.99, "band_gap_eV": 2.23, "gap_is_direct": false, "least_direct_gap_eV": 2.38, "density_g_per_cm3": 3.71, "volume_Å3_per_atom": 33.38, "magnetic_order": "none", "formation_energy_with_spin_orbit_eV_per_atom": -1.678, "band_gap_with_spin_orbit_eV": 2.56, "least_direct_gap_with_spin_orbit_eV": 2.62, "dimensions_of_bonding": 3, "is_polar": false, "nearest_neighbours_Å": {"Po–Cl": 2.67, "Rb–Cl": 3.37}, "neighbours": {"Rb": "8 Cl at 3.37 Å [RbCl₈ cube]", "Po": "4 Cl at 2.67 Å [PoCl₄ square]", "Cl": "1 Po at 2.67 Å and 4 Rb at 3.37 Å"}, "lowest_mixture_of_other_formulas": [{"formula": "Rb2PoCl6", "space_group": "Fm-3m", "share_of_atoms": 0.643, "formation_energy_eV_per_atom": -1.64, "structure_is_by_analogy": true}, {"formula": "RbCl", "space_group": "Pm-3m", "share_of_atoms": 0.286, "formation_energy_eV_per_atom": -2.282, "structure_is_from": "the Materials Project"}, {"formula": "Po", "space_group": "P3_221", "share_of_atoms": 0.071, "formation_energy_eV_per_atom": -0.024, "lies_below_the_elements_reference": true, "structure_is_by_analogy": true}], "energy_above_that_mixture_meV_per_atom": 49}, "notes_on_the_results": {"notes": ["One compound that might be among its lowest competing phases, Rb₅Po₆Cl₁₆ (structure by analogy, space group P4/mbm, with 54 atoms in its primitive cell), went uncalculated, so the energy above the hull may be too low.", "The RbCl in the mixture lies 5 meV per atom below its usual form, which is in space group Fm-3m (COD 9009736).", "The relaxed crystal is itself among the listed phases, one built by analogy with a form of Rb₂TeCl₄.", "No moments survive from a start with parallel spins.", "The band gap is indirect, from the zone-boundary point k = (0, 0, 1) to a point near k = (0.56, 0, 0.03). The least direct gap lies at a point near k = (0.67, 0, 0). Here k is in the reciprocal axes of the conventional cell.", "Spin–orbit coupling narrows the gap in r²SCAN+rVV10 little, if at all. In our tests on such compounds of Pb, Bi or Po, that gap was typically 20 to 30% narrower than HSE06's, which may itself be too wide."]}, "run_times": {"relaxation_and_ground_state": ["The learned potential PET-MAD, first guess at the structure, which DFT may not use (7 atoms): 14 s on 4 vCPUs (AMD EPYC).", "Our DFT code, r²SCAN+rVV10 single point, 3 runs (7 atoms): from 10 s (3×3×3 k-mesh) to 44 s (45 k-points, spin-polarised) on 4 vCPUs (Intel Xeon), summing to 67 s.", "Our DFT code, r²SCAN+rVV10 relaxation (7 atoms, 45 k-points, 7 steps): 76 s on 4 vCPUs (Intel Xeon).", "Our DFT code, r²SCAN+rVV10 single point with band energies, 3 runs (7 atoms, 45 k-points): from 12 s (bands at 15 k-points) to 15 s (bands at 27 k-points) on 4 vCPUs (Intel Xeon), summing to 40 s.", "Our DFT code, r²SCAN+rVV10+SOC single point with band energies, 2 runs (7 atoms, 3×3×3 k-mesh): 32 s (bands at 11 k-points) and 68 s (with a search for the band edges over many further k-points) on 16 vCPUs (Intel Xeon).", "Together these used 40 vCPU-minutes."]}}